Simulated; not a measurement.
{"formula": "SrMg4Sn3", "space_group": "P4/mmm", "property": "relaxed structure and formation energy", "method": {"name": "r²SCAN", "program": "dft", "known_error": "On alloys and other crystals with few anions or none in our tests, it missed measured formation enthalpies by 0.05 eV per atom and volumes by 1.5% on average. Its competing phases and elements may have used one too. Put on one zero, their energies agreed within 0.13 meV per atom in nine of ten, but about one magnetic run in fifty ended in another state."}, "notes": ["A learned potential took the relaxation's first steps, and DFT finished it. No distortion of lower symmetry was looked for, except any that an order of spins or orbitals brings, so the crystal may be unstable against one.", "The values with spin–orbit coupling rest on a further run, with no atom moved. All the others leave it out.", "The hull is built from a list of measured and predicted phases of these elements, in the same method. Most of those were relaxed by a learned potential and then loosely by DFT, which in a few left the potential's cell as it was.", "The states at the Fermi level are averaged over about 0.1 eV.", "A label such as Sn1 counts that element's sites, in the structure's order.", "The formation energy is relative to fcc Sr (ferromagnetic in r²SCAN, unlike the real metal; the moments lower that metal by about 8 meV per Sr atom), hcp Mg and grey Sn.", "Our list of phases has no other structure of this formula, so none was compared.", "r²SCAN puts grey tin, the reference for Sn, about 0.1 eV per atom too far below white tin, the metal (against the real difference in Mehl et al., arXiv:2010.07168). So a metal's formation energy can be about 0.1 eV too high for each Sn atom, as our fit to measured intermetallics also finds, with a wide scatter. That changes its energy above the hull only where elemental Sn is a competing phase."], "structure": {"cell": {"a": 4.8, "c": 9.458}, "sites": [["Sr", "1a", 0, 0, 0], ["Mg", "4i", 0, 0.5, 0.3208], ["Sn", "1b", 0, 0, 0.5], ["Sn", "2h", 0.5, 0.5, 0.1512]], "relaxed_in": "r²SCAN", "before_relaxation": {"source": "a calculated one from the Open Quantum Materials Database", "space_group": "P4/mmm", "cell": {"a": 4.826, "c": 9.481}, "sites": [["Sr", "1a", 0, 0, 0], ["Mg", "4i", 0, 0.5, 0.3209], ["Sn", "1b", 0, 0, 0.5], ["Sn", "2h", 0.5, 0.5, 0.1515]]}}, "values": {"formation_energy_eV_per_atom": -0.411, "energy_above_hull_meV_per_atom": 3, "cohesive_energy_eV_per_atom": 2.71, "band_gap_eV": 0.0, "states_at_fermi_level_per_eV_per_atom": 0.11, "unenhanced_sommerfeld_coefficient_mJ_per_K2_per_mol_of_atoms": 0.27, "density_g_per_cm3": 4.12, "volume_Å3_per_atom": 27.24, "magnetic_order": "none", "formation_energy_with_spin_orbit_eV_per_atom": -0.413, "band_gap_with_spin_orbit_eV": 0.0, "states_at_fermi_level_with_spin_orbit_per_eV_per_atom": 0.12, "dimensions_of_bonding": 3, "is_polar": false, "nearest_neighbours_Å": {"Sn–Sn": 2.86, "Mg–Sn": 2.89, "Sr–Sn": 3.68}, "neighbours": {"Sr": "8 Sn at 3.68 Å and 8 Mg at 3.87 Å", "Mg": "4 Sn (2 at 2.89 and 2 at 2.94 Å), 5 Mg at 3.39 Å and 2 Sr at 3.87 Å", "Sn1": "8 Mg at 2.94 Å [cube]", "Sn2": "1 Sn at 2.86 Å, 4 Mg at 2.89 Å and 4 Sr at 3.68 Å"}, "lowest_mixture_of_other_formulas": [{"formula": "SrMg2Sn2", "space_group": "I4/mmm", "share_of_atoms": 0.625, "formation_energy_eV_per_atom": -0.506, "structure_is_from": "OQMD"}, {"formula": "Mg2Sn", "space_group": "Fm-3m", "share_of_atoms": 0.375, "formation_energy_eV_per_atom": -0.26, "structure_is_from": "the Materials Project"}], "energy_above_that_mixture_meV_per_atom": 3}, "notes_on_the_results": {"notes": ["The relaxed crystal is itself among the listed phases, one from OQMD.", "No moments survive from a start with parallel spins.", "It has no gap, as the valence and conduction bands overlap, by at least 0.46 eV.", "With spin–orbit coupling it has no gap, as the valence and conduction bands overlap by at least 0.47 eV. Without it there is none, as they overlap by at least 0.46 eV. The two overlaps come from different k-points, so a change in them needn't all be the coupling's."]}, "run_times": {"relaxation_and_ground_state": ["The learned potential PET-MAD, first guess at the structure, which DFT may not use (8 atoms): 13 s on 4 vCPUs (AMD EPYC).", "r²SCAN single point, 4 runs (8 atoms): from 4 s (144 k-points, light settings) to 25 s (432 k-points) on 4 vCPUs, summing to 45 s.", "r²SCAN relaxation (8 atoms, 192 k-points, 5 steps): 16 s on 4 vCPUs (Intel Xeon Platinum 8488C).", "r²SCAN single point with band energies, 4 runs (8 atoms, 192 k-points): from 8 s (bands at 26 k-points) to 18 s (bands at 338 k-points) on 4 vCPUs, summing to 52 s.", "r²SCAN single point with density of states (8 atoms, 108 k-points, 864-point k-mesh for the density of states): 12 s on 4 vCPUs (AMD EPYC 9R45).", "r²SCAN+SOC single point with density of states (8 atoms, 108 k-points, 864-point k-mesh for the density of states): 4 s on one H100 GPU.", "r²SCAN+SOC single point with band energies (8 atoms, 108 k-points, bands at 8 k-points): 14 s on 4 vCPUs (AMD EPYC 9R45).", "Together these used 10 vCPU-minutes and 4 s of an H100."]}}